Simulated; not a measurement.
{"formula": "Na2In2B2P4O16(OH)2", "space_group": "P2_1/c", "property": "relaxed structure and formation energy", "method": {"name": "r²SCAN", "program": "dft", "known_error": "On oxides and halides in our tests, it missed measured formation enthalpies by 0.07 eV per atom and volumes by 1% on average. Its competing phases and elements may have used any of our builds. Put on one zero, their energies agreed within 0.13 meV per atom in nine of ten, but about one magnetic run in fifty ended in another state."}, "notes": ["DFT took every step of the relaxation. No distortion of lower symmetry was looked for, except any that an order of spins or orbitals brings, so the crystal may be unstable against one.", "The hull is built from a list of measured and predicted phases of these elements, in the same method. Most of those were relaxed by a learned potential and then loosely by DFT, which in a few left the potential's cell as it was.", "A label such as P1 counts that element's sites, in the structure's order.", "The relaxed crystal is itself among the listed phases, one from the Materials Project.", "The gap in r²SCAN is typically 20 to 30% too narrow, by our tests."], "caution": "Some of these results are doubtful; see the notes after them.", "values": {"formation_energy_eV_per_atom": -2.276, "energy_above_hull_meV_per_atom": 0, "cohesive_energy_eV_per_atom": 5.23, "band_gap_eV": 5.18, "gap_is_direct": true, "least_direct_gap_eV": 5.18, "density_g_per_cm3": 3.53, "volume_Å3_per_atom": 11.16, "magnetic_order": "none", "dimensions_of_bonding": 3, "is_polar": false, "nearest_neighbours_Å": {"H–O": 0.97, "B–O": 1.46, "P–O": 1.5, "In–O": 2.11, "Na–O": 2.41}, "neighbours": {"Na": "9 O at 2.41 to 3.17 Å [3 more O at 3.68 to 3.69 Å]", "In": "6 O at 2.11 to 2.21 Å [InO₆ octahedron, angles 79 to 101°]", "H": "1 O at 0.97 Å, facing 1 O at 2.10 Å (O–H···O 131°)", "B": "4 O (1 at 1.46 and 3 at 1.47 Å)", "P1 and P2": "4 O at 1.50 to 1.58 Å", "O1, O2, O8 and O9": "1 P at 1.50 to 1.53 Å, 1 In at 2.11 to 2.17 Å and 1 Na at 2.41 to 2.55 Å", "O3 and O6": "1 B at 1.46 to 1.47 Å, 1 P at 1.56 to 1.58 Å (B–O–P 129 to 131°) and 1 Na at 2.66 to 2.78 Å", "O4": "1 B at 1.47 Å, 1 P at 1.56 Å (B–O–P 129°) and 1 Na at 3.17 Å", "O5": "1 P at 1.53 Å, 1 In at 2.12 Å (P–O–In 134°) and 2 Na at 2.64 and 3.09 Å", "O7": "1 H at 0.97 Å, 1 B at 1.47 Å and 1 In at 2.21 Å (B–O–In 126°)"}, "shortest_distances_of_other_pairs_Å": {"Na–P": 3.18, "Na–B": 3.39, "Na–In": 3.58}, "lowest_mixture_of_other_formulas": [{"formula": "NaInP2O7", "space_group": "P2_1/c", "share_of_atoms": 0.733, "formation_energy_eV_per_atom": -2.357, "structure_is_from": "the Materials Project"}, {"formula": "HBO2", "space_group": "P2_1/c", "share_of_atoms": 0.267, "formation_energy_eV_per_atom": -2.009, "structure_is_from": "the Materials Project"}], "energy_above_that_mixture_meV_per_atom": -11}, "measured": ["The calculation began from the structure of COD 1535011 (Wuji Huaxue Xuebao 20, 53, 2004).", "Measured on NaInBP2O8(OH) (monoclinic): density 3.513 g/cm³ (calculated from X-ray cell).", "Measured: volume 11.12 Å³/atom (diffraction).", "Measured: volume 11.17 Å³/atom (diffraction)."], "structure": {"cell": {"a": 5.183, "b": 16.823, "c": 8.98, "beta": 121.25}, "sites": [["Na", "4e", 0.0225, 0.1617, 0.1643], ["In", "4e", 0.4773, 0.6598, 0.7992], ["H", "4e", 0.2709, 0.4711, 0.0204], ["B", "4e", 0.3517, 0.5242, 0.2432], ["P", "4e", 0.233, 0.6689, 0.0781], ["P", "4e", 0.2609, 0.0873, 0.9325], ["O", "4e", 0.0164, 0.6358, 0.6198], ["O", "4e", 0.0586, 0.1993, 0.5794], ["O", "4e", 0.1486, 0.5862, 0.1248], ["O", "4e", 0.1777, 0.0132, 0.8116], ["O", "4e", 0.3436, 0.7199, 0.2406], ["O", "4e", 0.362, 0.0572, 0.1199], ["O", "4e", 0.4227, 0.0317, 0.6431], ["O", "4e", 0.4871, 0.6587, 0.0398], ["O", "4e", 0.4852, 0.6328, 0.5665]], "relaxed_in": "r²SCAN", "before_relaxation": {"source": "a measured one from the Crystallography Open Database", "space_group": "P2_1/c", "cell": {"a": 5.177, "b": 16.815, "c": 8.953, "beta": 121.12}, "sites": [["Na", "4e", 0.0197, 0.1599, 0.1661], ["In", "4e", 0.4813, 0.6594, 0.7991], ["H", "4e", 0.4144, 0.5272, 0.134], ["B", "4e", 0.3512, 0.5246, 0.2437], ["P", "4e", 0.2342, 0.6694, 0.0776], ["P", "4e", 0.2554, 0.0865, 0.9319], ["O", "4e", 0.0249, 0.6333, 0.6219], ["O", "4e", 0.0577, 0.1995, 0.5783], ["O", "4e", 0.1514, 0.5878, 0.1285], ["O", "4e", 0.1786, 0.0118, 0.8136], ["O", "4e", 0.3484, 0.7216, 0.2383], ["O", "4e", 0.3585, 0.0569, 0.1199], ["O", "4e", 0.4134, 0.0323, 0.6408], ["O", "4e", 0.483, 0.6576, 0.0358], ["O", "4e", 0.4943, 0.6329, 0.5688]]}}, "notes_on_the_results": {"notes": ["Through its 9 O, Na shares edges with 2 In, 1 B and 3 P, and corners with 2 Na, 2 In, 1 B and 3 P. Through its 6 O, In shares edges with 2 Na, and corners with 2 Na, 1 B and 5 P. Through its 4 O, B shares an edge with 1 Na, and corners with 1 Na, 1 In and 3 P. Through its 4 O, P1 shares edges with 2 Na, and corners with 1 Na, 3 In and 1 B. Through its 4 O, P2 shares an edge with 1 Na, and corners with 2 Na, 2 In and 2 B.", "Started from a learned potential's guess instead, DFT ends with 8 of the 60 atoms over 0.15 Å from the places that are given, by up to 1.64 Å for H. That is 265 meV higher for all 60 atoms together.", "The formation energy is relative to bcc Na, tetragonal In, H₂ molecules, α-rhombohedral B, black P (measured enthalpies usually start from red P or else from white P, which lies higher) and O₂ molecules.", "Learned potentials relaxed some other structures of this formula and put them higher, and DFT didn't calculate them, so one may still be lower.", "No moments survive from a start with parallel spins.", "The band gap is direct, at Γ. The valence bands are as high at the zone-boundary point k = (0, 0.5, 0), to within 0.01 eV. Here k is in the reciprocal axes of the conventional cell."]}, "run_times": {"relaxation_and_ground_state": ["The learned potential PET-MAD, first guess at the structure, which DFT may not use (60 atoms): 40 s on 4 vCPUs (AMD EPYC).", "r²SCAN single point, 4 runs (60 atoms): from 19 s (18 k-points, spin-polarised) to 40 s (72 k-points) on 16 vCPUs (Intel Xeon), summing to 1.9 min.", "r²SCAN relaxation, 3 runs (60 atoms): from 34 s (18 k-points, 5 steps) to 37 s (10 k-points, 13 steps) on 16 vCPUs (Intel Xeon), summing to 1.8 min.", "r²SCAN single point with band energies, 2 runs (60 atoms, 18 k-points): 35 s (bands at 51 k-points) and 47 s (bands at 27 k-points) on 16 vCPUs (Intel Xeon).", "Together these used 83 vCPU-minutes."]}}